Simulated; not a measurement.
{"formula": "PdSCl2", "space_group": "P-1", "property": "spin–orbit splittings at the band edges", "method": {"name": "r²SCAN with spin–orbit coupling", "program": "dft", "known_error": "In our tests on 11 semiconductors with no atom heavier than tellurium, r²SCAN's split-off energies were typically 5% under the measured ones (in Carrier and Wei, arXiv:cond-mat/0403409), while its gaps are usually too narrow, and its spin splittings have had only one test against measurement (Sakano et al., arXiv:1205.3005)."}, "notes": ["The bands, and so the gap, were made self-consistent with spin–orbit coupling, with no atom moved.", "The crystal has an inversion, which with time reversal keeps every level twofold, so no band's spins are split.", "Coordinates of k are in the reciprocal axes of the conventional cell.", "The remaining notes are on the crystal's structure and ground state.", "In our tests on compounds of Rh, Ir, Pd, Pt or Au with oxygen or a halogen, the gap in r²SCAN+rVV10 was typically 30 to 50% narrower than HSE06's, which may itself be too wide."], "values": {"r²SCAN_gap_without_the_coupling_eV": 1.59, "r²SCAN_gap_with_the_coupling_eV": 1.58, "valence_top_at": "near k = (0.39, 0.39, 0.25)", "conduction_bottom_at": "near k = (−0.44, 0.1, 0.12)", "valence_spin_splitting_meV": 0, "valence_spin_splitting_coefficient_α_eV_Å": 0, "conduction_spin_splitting_meV": 0, "conduction_spin_splitting_coefficient_α_eV_Å": 0}, "structure": {"cell": {"a": 3.979, "b": 6.421, "c": 7.63, "alpha": 69.77, "beta": 79.67, "gamma": 78.66}, "sites": [["Pd", "2i", 0.2542, 0.2553, -0.0001], ["S", "2i", 0.1274, 0.4838, 0.1798], ["Cl", "2i", 0.1556, 0.693, 0.5803], ["Cl", "2i", 0.3871, 0.0348, 0.7935]], "relaxed_in": "r²SCAN+rVV10", "starting_structure": "a calculated one, made by putting other elements into a structure from the Materials Project or the Crystallography Open Database and relaxing it with the learned potential PET-OMat"}, "ground_state": {"method": "r²SCAN+rVV10", "program": "dft", "energy_above_hull_meV_per_atom": 14, "magnetic_order": "none"}, "notes_on_the_results": {"notes": ["Without the coupling, neither edge is a threefold level that lies clear of the other bands, so no split-off energy is given."]}, "run_times": {"this_property": ["r²SCAN single point (8 atoms, 60 k-points): 11 s on 4 vCPUs (Intel Xeon).", "r²SCAN single point (8 atoms, 240 k-points): 9 s on 16 vCPUs (Intel Xeon).", "r²SCAN single point with band energies (8 atoms, 60 k-points, bands at 216 k-points): 4 s on 16 vCPUs (AMD EPYC).", "r²SCAN single point with band energies, 2 runs (8 atoms, 60 k-points): 9 s (bands at 45 k-points) and 18 s (bands at 99 k-points) on 4 vCPUs (Intel Xeon).", "r²SCAN+SOC single point with band energies (8 atoms, 60 k-points, with a search for the band edges over many further k-points): 22 s on 16 vCPUs (Intel Xeon).", "Together these used 12 vCPU-minutes."]}}